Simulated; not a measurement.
{"fragment": "SiH3SiH2", "formula": "Si2H5", "covered_by": "F*, 8 in the cell, or 5.1 a nm²", "face": "IrSi(011)", "about": "Part of a network of reactions for the thermal atomic layer deposition of IrSi on itself. The slab was cut from the crystal at rev-vdW-DF2's lattice (a = 5.556, b = 3.295, c = 6.265 Å), and is 7.4 Å thick, with its lowest 50% of atoms held and Si outermost. In rev-vdW-DF2 it had the lowest surface energy, by only 1 to 3%, of 38 endings of 9 low-index faces that aren't polar, each in its smallest cell, at chemical potentials midway between those of the film's equilibria with its two neighbouring solids. In rev-vdW-DF2's tests of this slab with Cl, CO and an adatom, a finer k-mesh than the energies' moved an energy of adsorption by up to 0.03 eV (1.6%), and more held layers by 0.07 eV (4.1%), where the percentages are of those energies' mean size.", "method": "Plane-wave PAW DFT in our DFT code. rev-vdW-DF2 made the structures and vibrations, from starts that learned potentials proposed, and r²SCAN+rVV10, optB88-vdW and RPBE are single points on those structures. optB88-vdW is close kin to rev-vdW-DF2, so their agreement shows little. RPBE has no dispersion, so it binds large fragments too weakly, to the slab and to each other. A star marks what is adsorbed. Energies are electronic, with no zero-point energy unless they say so. PET-MAD ran with D3 dispersion. The slab is Ir48Si48, with its lowest 48 atoms held, in a cell of 1.57 nm² by 25 Å, with a dipole correction. Its k-mesh is 2×2 shifted for structures and 2×2 shifted for energies, which are extrapolated from a Gaussian smearing of 0.2 eV. Each energy had a search for lower electronic states. rev-vdW-DF2's also tested for a magnet, and the other methods have spin only where it found one. In a bond or a structure the slab's atoms are marked (s) and the layer's (l), and z is from the slab's highest atom under the layer alone. Atoms count as bonded within 1.22 times the sum of their covalent radii plus 0.1 Å, and hollows of different stacking aren't told apart. Wavenumbers are with the slab held still, so by the reduced mass the stretch of a bond to one of its atoms is too low, by up to about half where that atom is much the lighter. The layer is held still too, so the stretch of a heavy atom's bond to one of its light atoms can be several times too low. The layer's copies are spectators, and whatever the equation names is added to them. Every structure has that same count, which stay whole on the slab but are arranged anew, and its energy is taken against the layer alone, as its own search arranged it, which needn't be the lowest way. What is added can squeeze the spectators into the rest of a small cell, which can cost more than on a wide face at this coverage. Only a metal atom that is added, bare or in a complex, may bond to spectators, and not if one of its ligands is their like. Any other bond to one counts as another species, and so as another step. Whether such a layer would form, or last at a process's temperature, isn't tested here.", "the_layer_alone_in_rev-vdW-DF2": {"copies_by_their_bonds": {"F to 1 Si": 8}}, "known_errors": ["Against 9 binding energies of H, O and small molecules on Ru, Rh and Ir, derived from measurements, the mean absolute error was 0.33 eV (29% of the mean size) in rev-vdW-DF2, 0.49 (43%) in r²SCAN+rVV10, 0.33 (29%) in optB88-vdW and 0.29 (25%) in RPBE. In rev-vdW-DF2, all of them were too strong. RPBE's error is mostly that of NH₃ and two alkanes, which it binds too weakly or not at all. In rev-vdW-DF2, 7 differences between them of over 0.2 eV (0.61 on average) were 25% off, and 100% had the right sign. So rev-vdW-DF2 missed our pass mark (0.2 eV and 25%, with differences under 50% off and 85% right in sign). Trends between faces are barely tested. No measured case had a halogen, a precursor or a large ligand, or was on Mo or a compound.", "That check is of clean faces. Among spectators only two values were checked, water's binding among O on Ru and CO's barrier to burning among O on Rh (with 0.44 of a layer, against the measured 0.5), and the mean absolute error was 0.18 eV (20% of the mean size) in rev-vdW-DF2, 0.33 (37%) in r²SCAN+rVV10, 0.18 (21%) in optB88-vdW and 0.27 (30%) in RPBE. These are too few for a pass.", "A lower arrangement may exist. A fragment that is no step's reactant has seldom had such a start.", "Of 161 random states and tops on covered faces, a search twice as long from another seed found one lower by over 0.1 eV for 29 (18%), by 1.12 eV at most, and only a higher one for 25. It found one for 1 of the 2 that had none.", "In 14 random cases with no spin in the narrower cells, VASP's r²SCAN+rVV10 gave the saddles' heights over their two ends within 0.008 eV of this program's on average (1.0% of their mean size), and 0.04 eV at worst."], "search": "The learned potential PET-MAD relaxed 64 starts, and then 32 changes to the lowest. Some were set aside, as it broke up (12 starts); it bonded to a spectator (5 starts); a spectator rose out of contact with the slab (1 start); one of the slab's atoms left its site (1 start). Another learned potential relaxed the lowest again. DFT relaxed 3 of the proposed structures.", "reaction": "2 SiH4(g) → SiH3SiH2* + 1.5 H2(g)", "its_energy_eV": {"covered": {"rev-vdW-DF2": -1.93, "r²SCAN+rVV10": -2.3, "optB88-vdW": -1.64, "RPBE": -0.71, "range": "1.59 eV, 97% of their mean size (0.66 eV without RPBE)", "signs": "agree"}}, "in_rev-vdW-DF2": {"bonded": "Si to 2 Ir; H to 1 Ir (×2); Si to 1 Ir", "bonded_on_the_clean_face": "Si to 2 Ir; Si to 1 Ir and 1 Si; H to 1 Si", "bonds_to_the_slab_Å": {"Si1–Ir(s)": [2.36, 2.42], "H2–Ir(s)": [1.67], "Si4–Ir(s)": [2.68], "H6–Ir(s)": [1.64]}, "own_bonds_Å": {"Si1–H3": 1.49, "Si1–Si4": 2.34, "Si4–H5": 1.49, "Si4–H6": 1.75, "Si4–H7": 1.49}, "bader_charge_e": 0.98, "bader_charges_e": {"Si1": 1.54, "H2": -0.14, "H3": -0.59, "Si4": 1.68, "H5": -0.6, "H6": -0.31, "H7": -0.59}, "work_function_eV": {"the_layer_alone": 6.68, "with_it": 6.22}, "wavenumbers_cm-1": "114 146 160 230 325 337 348 430 466 522 604 639 653 739 906 1010 1873 1911 2147 2165 2189", "to_the_nearest_spectators_Å": ["H6–F(l) 2.26", "H2–F(l) 2.58", "H5–F(l) 3.18"]}, "doubts": ["Some of these results are doubtful; see the notes after them."], "notes_on_the_results": {"doubts": ["SiH3SiH2* is 0.24 eV higher in rev-vdW-DF2 in the lowest pose found with no bond past the usual limit."]}, "run_times": ["a search for a fragment's layers with the learned potential PET-MAD (120 atoms): 2,787 s on 16 vCPUs (AMD EPYC).", "anneals by molecular dynamics, and relaxations with a learned potential, and not DFT (104 atoms): 129 s on one shared H100.", "relaxations with a learned potential, and not DFT, 2 runs (104 to 111 atoms): 2 s each on one shared H100.", "rev-vdW-DF2 relaxation of a slab in our DFT code, 5 runs (104 to 111 atoms): 112 to 238 s each on 16 vCPUs (AMD EPYC, Intel Xeon).", "rev-vdW-DF2 single point on a slab in our DFT code, with a search for lower electronic states, 4 runs (104 to 111 atoms): 55 to 395 s each on 16 vCPUs (AMD EPYC, Intel Xeon).", "a search for a fragment's poses with the learned potential PET-MAD (103 atoms): 448 s on 16 vCPUs (Intel Xeon).", "a search for a fragment's poses among spectators with the learned potential PET-MAD (111 atoms): 374 s on 16 vCPUs (Intel Xeon).", "r²SCAN+rVV10 single point on a slab in our DFT code, with a search for lower electronic states, 2 runs (104 to 111 atoms): 221 to 297 s each on 16 vCPUs (Intel Xeon).", "optB88-vdW single point on a slab in our DFT code, with a search for lower electronic states, 2 runs (104 to 111 atoms): 58 to 75 s each on 16 vCPUs (AMD EPYC, Intel Xeon).", "RPBE single point on a slab in our DFT code, with a search for lower electronic states, 2 runs (104 to 111 atoms): 28 to 82 s each on 16 vCPUs (AMD EPYC, Intel Xeon).", "rev-vdW-DF2 force constants of an adsorbate by finite differences in our DFT code, 2 runs (111 atoms): 598 to 881 s each on 16 vCPUs (Intel Xeon)."]}